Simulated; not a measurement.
{"formula": "ScNiPtZn", "space_group": "I-4m2", "property": "relaxed structure and formation energy", "method": {"name": "r²SCAN", "program": "our DFT code", "known_error": "On alloys and other crystals with few anions or none in our tests, it missed measured formation enthalpies by 0.05 eV per atom and volumes by 1.5% on average. Its competing phases and elements may have used any of our builds. Put on one zero, their energies agreed within 0.13 meV per atom in nine of ten, but about one magnetic run in fifty ended in another state."}, "notes": ["A learned potential took the relaxation's first steps, and DFT finished it. No distortion of lower symmetry was looked for, except any that an order of spins or orbitals brings, so the crystal may be unstable against one.", "The values with spin–orbit coupling rest on a further run, with no atom moved. All the others leave it out. In our tests on six compounds, our DFT code and VASP differed by 0.01 eV per atom on average in the coupling's effect on the formation energy.", "The hull is built from a list of measured and predicted phases of these elements, in the same method. Most of those were relaxed by a learned potential and then loosely by DFT, which in a few left the potential's cell as it was.", "In our tests the cohesive energies of 22 transition metals missed by 0.4 eV per atom on average, and a compound carries its elements' errors in proportion.", "The states at the Fermi level are averaged over about 0.1 eV.", "The formation energy is relative to hcp Sc (ferromagnetic in r²SCAN, unlike the real metal; the moments lower that metal by about 40 meV per Sc atom), ferromagnetic fcc Ni, fcc Pt and hcp Zn.", "Our list of phases has no other structure of this formula, so none was compared."], "structure": {"cell": {"a": 4.012, "c": 7.256}, "sites": [["Sc", "2a", 0, 0, 0], ["Ni", "2c", 0, 0.5, 0.25], ["Pt", "2d", 0, 0.5, 0.75], ["Zn", "2b", 0, 0, 0.5]], "relaxed_in": "r²SCAN", "before_relaxation": {"source": "a calculated one from the Alexandria database", "space_group": "I-4m2", "cell": {"a": 4.074, "c": 7.255}, "sites": [["Sc", "2a", 0, 0, 0], ["Ni", "2c", 0, 0.5, 0.25], ["Pt", "2d", 0, 0.5, 0.75], ["Zn", "2b", 0, 0, 0.5]]}}, "values": {"formation_energy_eV_per_atom": -0.734, "energy_above_hull_meV_per_atom": 52, "cohesive_energy_eV_per_atom": 4.69, "band_gap_eV": 0.0, "states_at_fermi_level_per_eV_per_atom": 0.33, "unenhanced_sommerfeld_coefficient_mJ_per_K2_per_mol_of_atoms": 0.78, "density_g_per_cm3": 10.35, "volume_Å3_per_atom": 14.6, "magnetic_order": "none", "formation_energy_with_spin_orbit_eV_per_atom": -0.723, "band_gap_with_spin_orbit_eV": 0.0, "states_at_fermi_level_with_spin_orbit_per_eV_per_atom": 0.34, "dimensions_of_bonding": 3, "is_polar": false, "nearest_neighbours_Å": {"Ni–Zn": 2.7, "Sc–Ni": 2.7, "Sc–Pt": 2.7}, "neighbours": {"Sc": "4 Ni at 2.70 Å, 4 Pt at 2.70 Å and 4 Zn at 2.84 Å [cuboctahedron]", "Ni": "4 Sc at 2.70 Å, 4 Zn at 2.70 Å and 4 Pt at 2.84 Å [cuboctahedron]", "Pt": "4 Sc at 2.70 Å, 4 Zn at 2.70 Å and 4 Ni at 2.84 Å [cuboctahedron]", "Zn": "4 Ni at 2.70 Å, 4 Pt at 2.70 Å and 4 Sc at 2.84 Å [cuboctahedron]"}, "lowest_mixture_of_other_formulas": [{"formula": "NiZn", "space_group": "P4/mmm", "share_of_atoms": 0.5, "formation_energy_eV_per_atom": -0.254, "structure_is_from": "the Materials Project"}, {"formula": "ScPt", "space_group": "Cmcm", "share_of_atoms": 0.5, "formation_energy_eV_per_atom": -1.32, "structure_is_from": "OQMD"}], "energy_above_that_mixture_meV_per_atom": 52}, "notes_on_the_results": {"notes": ["The ScPt in the mixture lies 15 meV per atom below a measured form, which is in space group Pm-3m (COD 1523662).", "No lower state came from starting with parallel or opposed spins."]}, "run_times": {"relaxation_and_ground_state": ["The learned potential PET-OMat, first guess at the structure, which DFT may not use (4 atoms): 9 s on 4 vCPUs (AMD EPYC).", "Our DFT code, r²SCAN single point, 8 runs: from 6 s (4 atoms, 600 k-points, light settings) to 43 s (8 atoms, 300 k-points, spin-polarised, light settings) on 4 vCPUs (AMD EPYC), summing to 2.3 min.", "Our DFT code, r²SCAN relaxation (4 atoms, 9×9×9 k-mesh, 6 steps): 13 s on 4 vCPUs (AMD EPYC).", "Our DFT code, r²SCAN relaxation (4 atoms, 3,456 k-points, 6 steps): 13 s on 16 vCPUs (AMD EPYC).", "Our DFT code, r²SCAN single point with band energies (4 atoms, 800 k-points, bands at 301 k-points): 21 s on 4 vCPUs (AMD EPYC).", "Our DFT code, r²SCAN single point with density of states (4 atoms, 14×14×14 k-mesh): 25 s on 4 vCPUs (AMD EPYC).", "Our DFT code, r²SCAN+SOC single point with density of states (4 atoms, 14×14×14 k-mesh): 19 s on 16 vCPUs (AMD EPYC).", "Together these used 22 vCPU-minutes."]}}